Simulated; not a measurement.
{"formula": "Ba2CdAsP", "space_group": "Cmc2_1", "property": "spin–orbit splittings at the band edges", "method": {"name": "r²SCAN with spin–orbit coupling", "program": "dft", "known_error": "In our tests on 11 semiconductors with no atom heavier than tellurium, r²SCAN's split-off energies were typically 5% under the measured ones (in Carrier and Wei, arXiv:cond-mat/0403409), while its gaps are usually too narrow, and its spin splittings have had only one test against measurement (Sakano et al., arXiv:1205.3005)."}, "notes": ["The bands, and so the gap, were made self-consistent with spin–orbit coupling, with no atom moved."], "caution": "The crystal's structure or ground state is in some doubt; see the notes after the results.", "values": {"r²SCAN_gap_without_the_coupling_eV": 1.0, "r²SCAN_gap_with_the_coupling_eV": 0.98, "valence_top_at": "Γ", "conduction_bottom_at": "Γ", "valence_split_off_energy_eV": 0.095, "valence_spin_splitting_meV": 0, "valence_spin_splitting_coefficient_α_eV_Å": 0.07, "conduction_spin_splitting_meV": 0, "conduction_spin_splitting_coefficient_α_eV_Å": "under 0.05"}, "structure": {"cell": {"a": 4.548, "b": 17.316, "c": 7.923}, "sites": [["Ba", "4a", 0, 0.0387, 0], ["Ba", "4a", 0, 0.2004, 0.3258], ["Cd", "4a", 0, 0.4066, 0.1445], ["As", "4a", 0, 0.1724, 0.726], ["P", "4a", 0, 0.4432, 0.8017]], "relaxed_in": "r²SCAN+rVV10", "starting_structure": "a calculated one from the Open Quantum Materials Database"}, "ground_state": {"method": "r²SCAN+rVV10", "program": "dft", "energy_above_hull_meV_per_atom": 6, "magnetic_order": "none"}, "notes_on_the_results": {"notes": ["Without the coupling, the valence edge at Γ has three levels within 181 meV. With it, the second pair of levels there lies 146 meV lower than the first, and the third 223 meV lower. That fits one threefold level which the crystal field has split, with a split-off energy of 95 meV, though the levels' orbitals weren't examined.", "Without the coupling, the conduction edge isn't a threefold level that lies clear of the other bands, so it gets no split-off energy.", "Spins at the valence edge: the band's two branches lie within 1 meV of each other. Near Γ they part by 2αk, with a linear coefficient α of 0.07 eV Å along [1 0 0], under 0.05 along [0 1 0], and next to nothing at right angles to both. The spins turn the opposite way to k as k goes round the point, in Dresselhaus's pattern. Their component along any one axis makes up at most 86% of their squared length, with each direction of k weighted by its splitting squared. Rashba's pattern makes up 15% of the spins' squared length, with the same weights.", "Spins at the conduction edge: the band's two branches lie within 1 meV of each other. Near Γ they have no splitting that is linear in k, or one with a coefficient under 0.05 eV Å. The fit gives about 0.014, which is too small to be resolved here.", "The remaining notes are on the crystal's structure and ground state.", "At its size, the gap in r²SCAN+rVV10 is typically 20 to 40% too narrow, by our tests, and can be under half the real one."]}, "run_times": {"this_property": ["r²SCAN single point, 2 runs (10 atoms): 17 s (36 k-points) and 35 s (144 k-points) on 4 vCPUs (Intel Xeon).", "r²SCAN single point with band energies, 2 runs (10 atoms, 36 k-points): 19 s (bands at 4 k-points) and 50 s (bands at 62 k-points) on 4 vCPUs (Intel Xeon).", "r²SCAN+SOC single point with band energies (10 atoms, 36 k-points, with a search for the band edges over many further k-points): 85 s on 16 vCPUs (Intel Xeon).", "Together these used 31 vCPU-minutes."]}}